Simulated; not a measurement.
{"formula": "Ca8As3PI4", "space_group": "R-3m", "property": "relaxed structure and formation energy", "method": {"name": "r²SCAN+rVV10", "program": "dft"}, "notes": ["A learned potential took the relaxation's first steps, and DFT finished it. No distortion of lower symmetry was looked for, except any that an order of spins or orbitals brings, so the crystal may be unstable against one.", "The values with spin–orbit coupling rest on a further run, with no atom moved. All the others leave it out.", "The hull is built from a list of measured and predicted phases of these elements, in the same method. Most of those were relaxed by a learned potential and then loosely by DFT, which in a few left the potential's cell as it was.", "A label such as Ca1 counts that element's sites, in the structure's order.", "Our list of phases has no other structure of this formula, so none was compared.", "The gap in r²SCAN+rVV10 is typically 20 to 30% too narrow, by our tests."], "caution": "Some of these results are doubtful; see the notes after them.", "values": {"formation_energy_eV_per_atom": -1.651, "energy_above_hull_meV_per_atom": 1, "cohesive_energy_eV_per_atom": 3.92, "band_gap_eV": 1.79, "density_g_per_cm3": 3.74, "volume_Å3_per_atom": 30.12, "magnetic_order": "none", "formation_energy_with_spin_orbit_eV_per_atom": -1.643, "band_gap_with_spin_orbit_eV": 1.71, "dimensions_of_bonding": 3, "is_polar": false, "nearest_neighbours_Å": {"Ca–P": 2.86, "Ca–As": 2.89, "Ca–I": 3.37}, "neighbours": {"Ca1": "3 As at 2.89 Å and 3 I at 3.37 Å [CaAs₃I₃ octahedron, angles 80 to 97°]", "Ca2": "1 P at 2.86 Å, 2 As at 2.90 Å and 3 I (2 at 3.37 and 1 at 3.40 Å) [CaPAs₂I₃ octahedron, angles 80 to 98°]", "As": "6 Ca (2 at 2.89 and 4 at 2.90 Å)", "P": "6 Ca at 2.86 Å", "I1": "6 Ca at 3.40 Å", "I2": "6 Ca at 3.37 Å"}, "shortest_distances_of_other_pairs_Å": {"Ca–Ca": 3.78}, "lowest_mixture_of_other_formulas": [{"formula": "Ca2AsI", "space_group": "R-3m", "share_of_atoms": 0.75, "formation_energy_eV_per_atom": -1.653, "structure_is_from": "the Materials Project"}, {"formula": "Ca2PI", "space_group": "R-3m", "share_of_atoms": 0.25, "formation_energy_eV_per_atom": -1.647, "structure_is_from": "the Materials Project"}], "energy_above_that_mixture_meV_per_atom": 1}, "structure": {"cell": {"a": 8.681, "c": 22.151}, "sites": [["Ca", "6c", 0, 0, 0.2317], ["Ca", "18h", 0.1648, 0.8352, 0.5645], ["As", "9d", 0.5, 0, 0.5], ["P", "3b", 0, 0, 0.5], ["I", "3a", 0, 0, 0], ["I", "9e", 0.5, 0, 0]], "relaxed_in": "r²SCAN+rVV10", "before_relaxation": {"source": "a calculated one from the Alexandria database", "space_group": "R-3m", "cell": {"a": 8.754, "c": 22.493}, "sites": [["Ca", "6c", 0, 0, 0.2312], ["Ca", "18h", 0.1644, 0.8356, 0.5639], ["As", "9d", 0.5, 0, 0.5], ["P", "3b", 0, 0, 0.5], ["I", "3a", 0, 0, 0], ["I", "9e", 0.5, 0, 0]]}}, "notes_on_the_results": {"notes": ["Through its 3 As and 3 I, Ca1 shares edges with 12 Ca, and corners with 6 Ca (Ca–As/I–Ca 180°). Through its 2 As, 1 P and 3 I, Ca2 shares edges with 12 Ca, and corners with 6 Ca (Ca–P/As/I–Ca 180°).", "The formation energy is relative to fcc Ca, grey As, black P (measured enthalpies usually start from red P or else from white P, which lies higher) and solid I₂.", "No moments survive from a start with parallel spins.", "Whether the band gap is direct is left open, since the calculated cell is nearly 4 copies of a smaller one, whose bands it folds together."], "on_the_method": {"known_error": "On compounds with a large volume per atom in our tests, it missed measured formation enthalpies by 0.06 eV per atom and volumes by 1.7% on average. Its competing phases and elements may have used any of our builds. Put on one zero, their energies agreed within 0.13 meV per atom in nine of ten, but about one magnetic run in fifty ended in another state."}}, "run_times": {"relaxation_and_ground_state": ["The learned potential PET-MAD, first guess at the structure, which DFT may not use (16 atoms): 9 s on 4 vCPUs (AMD EPYC).", "r²SCAN+rVV10 single point, 2 runs (16 atoms): 13 s (16 k-points) and 32 s (25 k-points, spin-polarised) on 4 vCPUs (Intel Xeon).", "r²SCAN+rVV10 single point (16 atoms, 108 k-points): 8 s on 16 vCPUs (Intel Xeon).", "r²SCAN+rVV10 relaxation (16 atoms, 25 k-points, 5 steps): 13 s on 16 vCPUs (Intel Xeon).", "r²SCAN+rVV10 single point with band energies (16 atoms, 25 k-points, bands at 35 k-points): 16 s on 16 vCPUs (Intel Xeon).", "r²SCAN+rVV10 single point with band energies (16 atoms, 25 k-points, bands at 3 k-points): 23 s on 4 vCPUs (Intel Xeon).", "r²SCAN+rVV10+SOC single point with band energies (16 atoms, 16 k-points, bands at 8 k-points): 9 s on 16 vCPUs (AMD EPYC).", "Together these used 17 vCPU-minutes."]}}